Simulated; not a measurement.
{"formula": "CaAu3In3", "space_group": "Pmmn", "property": "plasma frequency and Fermi velocity", "method": {"name": "r²SCAN", "program": "The DFT code and BoltzTraP2 26.3.1", "known_error": "In our tests on 28 metals, its plasma frequencies missed the measured ones by 13% in the median and were mostly too high, most of all in the magnets Fe and FeSn, at 1.7 and 2.6 times the measured."}, "notes": ["BoltzTraP2 interpolated the bands from 762 irreducible k-points. The sums over the Fermi surface are at 300 K, without spin–orbit coupling. The plasma frequency is Drude's, unscreened. All electrons are taken to have one mean free path λ, which isn't calculated. Correlations that make electrons heavier are left out."], "values": {"plasma_frequency_eV": 4.84, "rms_fermi_velocity_1e5_m_per_s": 8.16, "resistivity_times_mean_free_path_1e-16_ohm_m2": 18.1, "lowest_plasma_frequency_eV": 4.35, "highest_plasma_frequency_eV": 5.55, "resistivity_times_mean_free_path_along_best_axis_1e-16_ohm_m2": 13.5, "resistivity_times_mean_free_path_along_worst_axis_1e-16_ohm_m2": 24.2}, "structure": {"origin_choice": 2, "cell": {"a": 4.5, "b": 7.743, "c": 9.19}, "sites": [["Ca", "2a", 0.25, 0.25, 0.2142], ["Au", "2b", 0.25, 0.75, 0.4493], ["Au", "4e", 0.25, 0.0113, 0.9079], ["In", "2b", 0.25, 0.75, 0.1333], ["In", "4e", 0.25, 0.048, 0.616]], "relaxed_in": "r²SCAN", "starting_structure": "a calculated one, made by putting other elements into a structure from the Materials Project or the Crystallography Open Database and relaxing it with the learned potential PET-OMat"}, "ground_state": {"method": "r²SCAN", "program": "dft", "energy_above_hull_meV_per_atom": 9, "magnetic_order": "none"}, "notes_on_the_results": {"notes": ["The plasma frequency is 5.55 eV along a, 4.54 along b and 4.35 along c, with a root mean square of 4.84. On their own k-mesh, these sums have 0.31 states per eV and atom at the Fermi level.", "The resistivity times λ is 13.5 × 10⁻¹⁶ Ω m² along a, 20.0 along b and 24.2 along c, with a harmonic mean of 18.1."]}, "run_times": {"this_property": ["r²SCAN single point with band energies, 7 runs (14 atoms, 144 k-points): from 16 s (bands at 54 k-points) to 75 s (bands at 762 k-points) on 16 vCPUs (AMD EPYC), summing to 4.6 min.", "BoltzTraP2, band interpolation and Boltzmann transport, 4 runs (14 atoms, 8 bands): from 8 s (300 irreducible k-points) to 12 s (762 irreducible k-points) on 4 vCPUs (AMD EPYC), summing to 38 s.", "Together these used 76 vCPU-minutes."]}}